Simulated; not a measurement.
{"formula": "Mo2Se3S", "space_group": "P-6m2", "property": "shifts of the vibrations at Γ with pressure", "method": {"name": "harmonic modes at Γ, from force constants by displacements in r²SCAN+rVV10, in cells with 2% less and more volume, with the shape and atoms relaxed", "program": "The DFT code, with our own scripts for the modes and their slopes", "known_error": "In our tests on 14 insulators without moments, half of 62 measured slopes, all under 10 cm⁻¹ per GPa, were met within 0.4, and nine in ten within 1.1."}, "notes": ["A Grüneisen parameter is −d ln ν/d ln V, and a slope is that times the frequency over the bulk modulus, both at zero pressure and 0 K.", "Under 50 cm⁻¹ neither a Grüneisen parameter nor a slope counts as a value, since a small error in the forces can change them much.", "In our tests, two codes' Grüneisen parameters differed by up to 0.15 for lines above 170 cm⁻¹, and mostly by up to 0.4 for those from 90 to 150, and none under 90 was compared. For a line near 90 cm⁻¹ that pressure softens fast, they were −5.9 and −4.4.", "Polar modes are taken at their transverse frequencies."], "caution": "Some of these results are doubtful; see the notes after them.", "structure": {"cell": {"a": 3.27, "c": 25.868}, "sites": [["Mo", "1a", 0, 0, 0], ["Mo", "1b", 0, 0, 0.5], ["Mo", "2h", "1/3", "2/3", 0.2456], ["Se", "2g", 0, 0, 0.1811], ["Se", "2g", 0, 0, 0.3102], ["Se", "2h", "1/3", "2/3", 0.4355], ["S", "2h", "1/3", "2/3", 0.059]], "relaxed_in": "r²SCAN+rVV10", "starting_structure": "a calculated one from the Alexandria database"}, "values": {"highest_mode_slope_cm-1_per_GPa": 3.0, "highest_mode_gruneisen_parameter": 0.26, "least_gruneisen_parameter_of_modes_from_50_cm-1": 0.18, "modes": [{"frequency_cm-1": 17, "symmetry": "E″", "allowed_in": "Raman", "gruneisen_parameter": null, "slope_cm-1_per_GPa": null, "kinetic_energy_and_motion": "Se 62%, Mo 38%"}, {"frequency_cm-1": 19, "symmetry": "E′", "allowed_in": "Raman and infrared", "gruneisen_parameter": null, "slope_cm-1_per_GPa": null, "kinetic_energy_and_motion": "Mo 46%, Se 40%"}, {"frequency_cm-1": 27, "symmetry": "E′", "allowed_in": "Raman and infrared", "gruneisen_parameter": null, "slope_cm-1_per_GPa": null, "kinetic_energy_and_motion": "Mo 48%, Se 33%, S 19%"}, {"frequency_cm-1": 31, "symmetry": "A1′", "allowed_in": "Raman", "gruneisen_parameter": null, "slope_cm-1_per_GPa": null, "kinetic_energy_and_motion": "Se 62%, Mo 38%"}, {"frequency_cm-1": 34, "symmetry": "A2″", "allowed_in": "infrared", "gruneisen_parameter": null, "slope_cm-1_per_GPa": null, "kinetic_energy_and_motion": "Mo 45%, Se 42%"}, {"frequency_cm-1": 47, "symmetry": "A2″", "allowed_in": "infrared", "gruneisen_parameter": null, "slope_cm-1_per_GPa": null, "kinetic_energy_and_motion": "Mo 50%, Se 30%, S 20%"}, {"frequency_cm-1": 170, "symmetry": "E″", "allowed_in": "Raman", "gruneisen_parameter": 0.22, "slope_cm-1_per_GPa": 1.0, "kinetic_energy_and_motion": "Se 100%"}, {"frequency_cm-1": 170, "symmetry": "E′", "allowed_in": "Raman and infrared", "gruneisen_parameter": 0.27, "slope_cm-1_per_GPa": 1.2, "kinetic_energy_and_motion": "Se 100%"}, {"frequency_cm-1": 171, "symmetry": "E″", "allowed_in": "Raman", "gruneisen_parameter": 0.31, "slope_cm-1_per_GPa": 1.3, "kinetic_energy_and_motion": "Se 100%"}, {"frequency_cm-1": 245, "symmetry": "A1′", "allowed_in": "Raman", "gruneisen_parameter": 0.21, "slope_cm-1_per_GPa": 1.3, "kinetic_energy_and_motion": "Se 100%; stretches Mo–Se"}, {"frequency_cm-1": 246, "symmetry": "A2″", "allowed_in": "infrared", "gruneisen_parameter": 0.32, "slope_cm-1_per_GPa": 2.0, "kinetic_energy_and_motion": "Se 100%; stretches Mo–Se"}, {"frequency_cm-1": 248, "symmetry": "A1′", "allowed_in": "Raman", "gruneisen_parameter": 0.41, "slope_cm-1_per_GPa": 2.6, "kinetic_energy_and_motion": "Se 100%; stretches Mo–Se"}, {"frequency_cm-1": 274, "symmetry": "E″", "allowed_in": "Raman", "gruneisen_parameter": 0.34, "slope_cm-1_per_GPa": 2.4, "kinetic_energy_and_motion": "S 100%; stretches Mo–S"}, {"frequency_cm-1": 290, "symmetry": "E′", "allowed_in": "Raman and infrared", "gruneisen_parameter": 0.21, "slope_cm-1_per_GPa": 1.5, "kinetic_energy_and_motion": "Mo 62%, Se 38%; stretches Mo–Se"}, {"frequency_cm-1": 290, "symmetry": "E″", "allowed_in": "Raman", "gruneisen_parameter": 0.21, "slope_cm-1_per_GPa": 1.6, "kinetic_energy_and_motion": "Mo 62%, Se 38%; stretches Mo–Se"}, {"frequency_cm-1": 290, "symmetry": "E′", "allowed_in": "Raman and infrared", "gruneisen_parameter": 0.21, "slope_cm-1_per_GPa": 1.6, "kinetic_energy_and_motion": "Mo 62%, Se 38%; stretches Mo–Se"}, {"frequency_cm-1": 356, "symmetry": "A2″", "allowed_in": "infrared", "gruneisen_parameter": 0.18, "slope_cm-1_per_GPa": 1.6, "kinetic_energy_and_motion": "Mo 62%, Se 38%; stretches Mo–Se"}, {"frequency_cm-1": 358, "symmetry": "A1′", "allowed_in": "Raman", "gruneisen_parameter": 0.21, "slope_cm-1_per_GPa": 1.9, "kinetic_energy_and_motion": "Mo 62%, Se 38%; stretches Mo–Se"}, {"frequency_cm-1": 358, "symmetry": "A2″", "allowed_in": "infrared", "gruneisen_parameter": 0.23, "slope_cm-1_per_GPa": 2.0, "kinetic_energy_and_motion": "Mo 62%, Se 38%; stretches Mo–Se"}, {"frequency_cm-1": 365, "symmetry": "E′", "allowed_in": "Raman and infrared", "gruneisen_parameter": 0.28, "slope_cm-1_per_GPa": 2.6, "kinetic_energy_and_motion": "S 60%, Mo 40%; stretches Mo–S"}, {"frequency_cm-1": 407, "symmetry": "A1′", "allowed_in": "Raman", "gruneisen_parameter": 0.27, "slope_cm-1_per_GPa": 2.8, "kinetic_energy_and_motion": "S 100%; stretches Mo–S"}, {"frequency_cm-1": 455, "symmetry": "A2″", "allowed_in": "infrared", "gruneisen_parameter": 0.26, "slope_cm-1_per_GPa": 3.0, "kinetic_energy_and_motion": "S 60%, Mo 40%; stretches Mo–S"}], "bulk_modulus_GPa": 39, "percent_change_of_axes_for_1_percent_of_volume": {"a": 0.13, "c": 0.75}}, "ground_state": {"method": "r²SCAN+rVV10", "program": "dft", "energy_above_hull_meV_per_atom": 9, "magnetic_order": "none"}, "notes_on_the_results": {"notes": ["The lowest frequency is too near zero to tell whether the crystal would distort, since for such a vibration a real one under 20 cm⁻¹ can't be told from an imaginary one.", "In its harmonic spectrum, by frozen waves, a mode at Γ or on the zone's boundary is too soft, beside the calculation's noise, to be sure of its frequency or that it's real.", "The remaining notes are on the crystal's structure and ground state.", "The crystal's relaxation began in space group P3m1 with 12 atoms in the primitive cell, and ended within 0.03 Å of the higher symmetry of space group P-6m2.", "In r²SCAN+rVV10, a gap as narrow as this crystal's is often half the real one, or less."]}, "run_times": {"this_property": ["r²SCAN+rVV10 relaxation in a fixed cell, 7 runs (12 atoms, 288 k-points): from 11 s (1 step) to 25 s (4 steps) on 16 vCPUs (AMD EPYC), summing to 2.0 min.", "r²SCAN+rVV10 finite-difference Γ-point phonons with their ground state, 4 runs (12 atoms): from 2.7 min (288 k-points) to 11 min (972 k-points) on 16 vCPUs (AMD EPYC), summing to 32 min.", "Together these used 9.0 vCPU-hours."]}}